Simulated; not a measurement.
{"formula": "Ba8RhAu4", "space_group": "R-3m", "property": "magnetic moments under pressure", "method": {"name": "r²SCAN, from cells of slightly less and more volume with the shape and atoms relaxed, at 0 K", "program": "dft", "known_error": "In our tests of r²SCAN on three strongly magnetic metals, the net moment's fall with pressure was within 12% of the measured one in two of them, but three times too small in YFe₂, and in 29 crystals whose d ln m/d ln V was 1 or more, another meta-GGA found no magnetic order in half, and typically differed by a factor of two in the rest."}, "notes": ["The values leave out spin–orbit coupling."], "caution": "The crystal's structure or ground state is in some doubt; see the notes after the results.", "structure": {"cell": {"a": 9.331, "c": 22.483}, "sites": [["Ba", "6c", 0, 0, 0.2469], ["Ba", "18h", 0.1579, 0.8421, 0.081], ["Rh", "3a", 0, 0, 0], ["Au", "3b", 0, 0, 0.5], ["Au", "9d", 0.5, 0, 0.5]], "relaxed_in": "r²SCAN", "starting_structure": "a calculated one from the Alexandria database"}, "values": {"log_moment_slope_with_log_volume": -2.24, "hydrostatic_bulk_modulus_GPa": 17.5}, "ground_state": {"method": "r²SCAN", "program": "dft", "energy_above_hull_meV_per_atom": 37, "magnetic_order": "ferromagnetic", "kind_of_order_is_decided_in_this_method": false}, "notes_on_the_results": {"notes": ["With 2% less and more volume (steps of 0.02 in ln V), and the shape and atoms relaxed, in the same magnetic order, the pressure changes by +0.36 and −0.33 GPa, which is a bulk modulus of 17.5 GPa. Each 1% of volume changes a by 0.34% and c by 0.31%.", "The integral of the spin density's size, which is 0.12 μB per atom, changes by +3.86% when squeezed and by −5.10% when stretched, so d ln m/d ln V is −2.24. The net moment changes by +0.060 and −0.067 μB per formula unit.", "The remaining notes are on the crystal's structure and ground state.", "The magnetic order is undecided, since no order with opposed spins was tried. DFT often gives a metal weak moments that the real one lacks, so this one's may not be real."]}, "run_times": {"this_property": ["r²SCAN relaxation in a fixed cell, 5 runs (13 atoms, 196 k-points, spin-polarised): from 72 s (2 steps) to 2.6 min (3 steps) on 16 vCPUs (Intel Xeon), summing to 9.8 min."]}}